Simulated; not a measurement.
{"formula": "W2FePt", "space_group": "I4/mmm", "property": "orbital make-up of the electronic states", "method": {"name": "r²SCAN, with Löwdin's projections of the states", "program": "our DFT code", "known_error": "In our tests on 61 crystals, our DFT code and VASP agreed within 0.05 eV on a centre and 1 point on a share nine times in ten, but another choice of orbitals often changes a share by 10 to 60% of itself, and typically moves a centre by 0.1 eV, or by 0.3 for an early metal's d and 0.7 for a metal's p."}, "notes": ["Our DFT code projects the states on free atoms' orbitals, made orthogonal by Löwdin's method, and our own script averages over energy, so counts and shares are approximate.", "A shell's centre is the mean energy of the middle 80% of its filled states, over all its element's atoms, and its marks are the means around their 10% and 90% points. Its count includes its share of the bonds, so a formally empty shell has one too.", "Energies are from the Fermi level, and states are counted down to −12 eV, or −17 for W 5d. A shell may have gaps between its marks, so its centre is a mean and needn't be a level. Weight in a distant band can pull a mark far out, and the centre too.", "Densities of states are of both spins, and are converged to about 5%, except beside narrow peaks and in dips. Those at the Fermi level are averaged over about 0.1 eV, so beside a steep edge they take in its tail.", "The rest of the states lies in shells that aren't named, such as most elements' outer s, or in no orbital, as between the atoms. Most metals' empty p shells aren't projected on, so their neighbours' counts and shares take in part of that weight.", "These states are calculated without spin–orbit coupling, which would split Pt 5d and W 5d.", "The remaining notes are on the crystal's structure and ground state.", "r²SCAN puts the magnetic metals Cr, Fe and Co too low in energy beside many of their compounds, so one that has been made can seem unstable, most of all where that element is among its competing phases.", "r²SCAN can give a metal moments that are too large, or that the real one lacks, and can choose the wrong order."], "structure": {"cell": {"a": 3.77, "c": 8.207}, "sites": [["W", "4d", 0, 0.5, 0.25], ["Fe", "2a", 0, 0, 0], ["Pt", "2b", 0, 0, 0.5]], "relaxed_in": "r²SCAN", "starting_structure": "a calculated one from the Alexandria database"}, "values": {"filled_shells": {"W 5d": {"electrons_per_atom": 5.0, "centre_eV": -3.11, "lower_mark_eV": -6.1, "upper_mark_eV": -0.8}, "Fe 3d": {"electrons_per_atom": 6.6, "centre_eV": -2.87, "lower_mark_eV": -5.3, "upper_mark_eV": -0.9}, "Pt 5d": {"electrons_per_atom": 8.8, "centre_eV": -4.63, "lower_mark_eV": -6.2, "upper_mark_eV": -1.9}}, "states_at_the_fermi_level_per_eV_per_atom": 0.44, "mean_states_per_eV_per_atom_in_ranges_from_the_fermi_level": {"−1.5 to 0 eV": 0.8, "−0.3 to 0 eV": 0.37, "0 to 0.3 eV": 0.65, "0 to 1.5 eV": 0.77}, "shares_at_the_fermi_level_percent": {"W 5d": 57, "Fe 3d": 21, "Pt 5d": 11, "the rest": 10}, "states_at_the_fermi_level_per_eV_per_atom_of_its_element": {"W 5d": 0.5, "Fe 3d": 0.38, "Pt 5d": 0.2}}, "ground_state": {"method": "r²SCAN", "program": "our DFT code", "energy_above_hull_meV_per_atom": 169, "magnetic_order": "antiferromagnetic"}, "notes_on_the_results": {"notes": ["Within 1.5 eV of the Fermi level the density of states, per eV and atom and averaged over about 0.1 eV, is highest (1.14) at −1.40 eV. Within 1.5 eV of the Fermi level it is lowest (0.37) at −0.15 eV."]}, "run_times": {"this_property": ["Our DFT code, r²SCAN single point with density of states (8 atoms, 500 k-points, 2,312-point k-mesh for the density of states, spin-polarised): 22 s on 16 vCPUs (Intel Xeon)."]}}